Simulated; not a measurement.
{"material": "amorphous Si₇₈Al₂₂ oxynitride with 64% N", "nominal_atomic_percent": {"Al": 9.05, "N": 37.68, "O": 21.2, "Si": 32.07}, "how_its_cells_were_made": "The learned potential PET-MAD-S 1.6 cooled 6 melts of about 99 atoms (starting temperature 3800 to 4400 K) at 85 to 97 K/ps, with its pressure corrected to DFT's, to 45% of their starting temperature, and then to 300 K in a few ps. VASP, in r²SCAN+rVV10 without spin, then relaxed each glass's atoms and volume at 0 K. Springs kept the hot anions from pairing. So fast a quench leaves more disorder than a real glass has, and the composition may really crystallise or unmix.", "cell": "Number 5 of 6. One cell's values scatter about the glass's.", "atoms_in_the_cell": {"Al": 9, "N": 37, "O": 20, "Si": 31}, "structure": {"method": "A learned potential's quench, last relaxed in r²SCAN+rVV10 by our DFT code.", "cubic_cell_side_angstrom": 10.341, "positions_angstrom": {"Al": [[2.41, 0.94, 7.46], [2.97, 6.02, 6.13], [7.12, 3.83, 7.78], [9.18, 7.39, 2.73], [9.19, 9.97, 0.84], [0.85, 8.37, 6.77], [4.54, 9.58, 3.08], [5.78, 1.62, 9.55], [8.15, 2.79, 0.32]], "N": [[3.9, 10.23, 7.17], [8.38, 9.13, 4.93], [3.51, 5.67, 9.21], [5.93, 7.35, 10.11], [8.56, 8.51, 10.2], [0.79, 7.66, 9.46], [5.91, 2.04, 1.05], [4.19, 3.51, 4.38], [7.82, 3.97, 1.76], [9.72, 3.22, 9.78], [7.71, 6.71, 1.88], [2.77, 8.84, 2.94], [5.95, 10.22, 8.94], [0.8, 6.66, 3.0], [9.25, 4.35, 4.43], [9.48, 7.82, 7.26], [3.08, 6.91, 1.01], [5.4, 4.98, 0.88], [8.74, 6.07, 9.6], [1.61, 9.67, 7.94], [1.31, 5.43, 5.58], [1.8, 2.48, 3.48], [0.81, 8.85, 5.01], [5.55, 8.54, 4.33], [0.9, 5.13, 8.37], [6.45, 0.34, 5.86], [3.14, 4.15, 7.0], [7.27, 2.27, 3.78], [2.59, 1.75, 5.83], [4.41, 2.94, 9.46], [2.44, 7.35, 7.28], [4.68, 9.33, 1.21], [9.99, 9.15, 2.67], [4.56, 6.16, 5.41], [0.35, 3.01, 6.24], [10.26, 0.31, 9.87], [8.76, 4.6, 7.43]], "O": [[9.84, 2.7, 2.47], [2.08, 9.55, 0.44], [7.19, 2.65, 9.11], [6.07, 5.25, 3.46], [9.31, 6.85, 4.57], [3.3, 5.6, 3.2], [7.15, 6.87, 5.85], [7.73, 2.8, 6.24], [4.29, 0.99, 3.42], [3.86, 8.48, 9.23], [3.64, 3.12, 1.84], [5.32, 2.5, 6.39], [1.63, 2.05, 8.54], [8.19, 1.09, 1.27], [5.52, 8.32, 7.01], [6.69, 10.25, 2.99], [10.21, 0.99, 4.71], [1.36, 4.57, 1.65], [1.41, 2.09, 0.8], [5.67, 4.73, 7.86]], "Si": [[0.14, 5.66, 4.42], [8.55, 3.4, 3.17], [8.54, 7.66, 5.85], [4.53, 6.29, 0.12], [4.21, 4.31, 8.44], [9.14, 3.71, 6.06], [1.13, 2.04, 5.0], [5.63, 7.43, 5.61], [5.29, 8.98, 9.99], [3.12, 8.64, 1.28], [6.8, 9.63, 4.53], [1.06, 9.43, 9.56], [6.75, 5.25, 1.98], [4.8, 3.32, 0.75], [3.51, 2.38, 3.27], [6.59, 1.96, 5.4], [5.56, 9.97, 7.23], [1.26, 8.41, 3.43], [4.58, 5.14, 4.06], [3.8, 2.92, 5.9], [9.86, 9.79, 4.36], [1.04, 3.0, 2.05], [7.62, 7.11, 0.2], [9.45, 7.54, 9.01], [1.34, 4.25, 6.93], [6.86, 1.39, 2.29], [0.56, 1.94, 9.76], [2.17, 5.91, 2.11], [1.94, 6.44, 8.82], [3.19, 8.86, 7.81], [9.62, 4.71, 8.91]]}}, "density": {"method": "The volume that VASP's r²SCAN+rVV10 gave after the learned potential's quench.", "known_error": "It was 4% from the measured density (root mean square) in 45 oxide glasses and dense films.", "g_per_cm3": 2.93}, "thermal_conductivity": {"method": "Calculated by the harmonic theory of Allen and Feldman, in r²SCAN+rVV10 without spin, by our plane-wave PAW DFT code. That relaxed the cell's atoms again at its volume, to 0.003 eV/Å, and found its force constants by perturbation theory, at 500 eV and Γ. They were interpolated to 4×4×4 wavevectors, with the long-ranged forces of the Born charges. A mode's diffusivity sums its couplings to the others by the heat flux, and we gave that sum's delta function a Gaussian's standard deviation of 1.8 meV, which is four spacings of the lower half of the modes. The modes have Bose–Einstein statistics, and the structure is frozen at every temperature. Anharmonicity, the long free paths of sound waves, any electrons' heat and a film's interfaces are left out.", "known_error": "It usually reads low, and it failed its check on films. For about 55 bulk oxide glasses at room temperature, it gave a median 0.8 of the measured value, and 0.65 to 1.1 for eight in ten. About a quarter of those were measured as diffusivities, which we multiplied by our own heat capacities. For 19 oxide and nitride films the median was 0.8 too, but that range was 0.5 to 1.6, and it predicted the changes between one laboratory's films no better than assuming none. In–Zn and In–Ga–Zn oxides read 0.45 to 0.75, and no oxide of Hf or Zr could be checked. Other temperatures are nearly unchecked, and the cold values can be much lower still, as Si₃N₄'s was at 100 K.", "cautions": ["Some of these results are doubtful; see the notes after them."], "at_300_k_w_per_m_k": 1.32, "along_x_y_and_z_at_300_k_w_per_m_k": [1.45, 1.26, 1.24], "by_temperature_w_per_m_k": {"100 K": 0.491, "150 K": 0.789, "200 K": 1.02, "250 K": 1.19, "300 K": 1.32, "400 K": 1.49, "500 K": 1.6, "600 K": 1.67}, "notes_on_the_results": {"cautions": ["In this cell, halving or doubling the Gaussian changes the value at 100 K by 15%."]}}, "dielectric_response": {"method": "Perturbation theory in r²SCAN+rVV10 by our DFT code, on a shifted 2×2×2 mesh, with the ions' part from the harmonic modes at Γ. One soft mode can dominate that part in a cell.", "known_error": "These weren't themselves checked against measurements. In 356 oxide cells both constants were a median 2% above those of a method in VASP, whose static constant erred by about 25% against measured oxides. That one was 1.6 to 1.8 times too high for five of nine films with much La or Zr, and only 0.4 to 0.6 of the four highest measured constants, those of Nb₂O₅, SrTa₂O₆, LaLuO₃ and a bismuth borate.", "electronic_dielectric_constant": 3.52, "static_dielectric_constant": 7.96, "mean_born_charges_e": {"Al": 2.79, "N": -2.31, "O": -2.0, "Si": 3.24}}, "run_times": ["r²SCAN+rVV10 relaxation, perturbation theory with a field and Allen–Feldman sums in our DFT code (97 atoms): 314 s on 16 vCPUs (AMD EPYC)."]}